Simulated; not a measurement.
{"formula": "Ce4ON3", "space_group": "Cmmm", "property": "plasma frequency and Fermi velocity", "method": {"name": "r²SCAN", "program": "The DFT code and BoltzTraP2 26.3.1", "known_error": "In our tests on 28 metals, its plasma frequencies missed the measured ones by 13% in the median and were mostly too high, most of all in the magnets Fe and FeSn, at 1.7 and 2.6 times the measured."}, "notes": ["BoltzTraP2 interpolated the bands from 4578 irreducible k-points. The sums over the Fermi surface are at 300 K, without spin–orbit coupling, averaged over magnetic domains. The plasma frequency is Drude's, unscreened. All electrons are taken to have one mean free path λ, which isn't calculated. Correlations that make electrons heavier are left out.", "These are the figures of the magnetic order that is given, and can change much with that order.", "Where Ce's 4f states lie at the Fermi level, their correlation can make the real velocity and plasma frequency far lower.", "The remaining notes are on the crystal's structure and ground state.", "r²SCAN leaves the 4f electron of trivalent Ce at the Fermi level, which can make an insulator a metal. A partly filled 4f shell has several states in r²SCAN, and a calculation can end in one that is up to 0.1 eV per atom above the lowest.", "r²SCAN can give a metal moments that are too large, or that the real one lacks, and can choose the wrong order."], "structure": {"cell": {"a": 7.179, "b": 10.13, "c": 3.59}, "sites": [["Ce", "4g", 0.2468, 0, 0], ["Ce", "4j", 0, 0.2486, 0.5], ["O", "2c", 0.5, 0, 0.5], ["N", "2d", 0, 0, 0.5], ["N", "4e", 0.25, 0.25, 0]], "relaxed_in": "r²SCAN", "starting_structure": "a calculated one from the Alexandria database"}, "values": {"plasma_frequency_eV": 3.26, "rms_fermi_velocity_1e5_m_per_s": 3.69, "resistivity_times_mean_free_path_1e-16_ohm_m2": 21.3, "lowest_plasma_frequency_eV": 3.18, "highest_plasma_frequency_eV": 3.42, "resistivity_times_mean_free_path_along_best_axis_1e-16_ohm_m2": 19.5, "resistivity_times_mean_free_path_along_worst_axis_1e-16_ohm_m2": 22.3}, "ground_state": {"method": "r²SCAN", "program": "dft", "energy_above_hull_meV_per_atom": 0, "magnetic_order": "antiferromagnetic"}, "notes_on_the_results": {"notes": ["The plasma frequency is 3.42 eV along b, 3.18 along a and 3.18 along c, with a root mean square of 3.26. On their own k-mesh, these sums have 0.49 states per eV and atom at the Fermi level.", "The resistivity times λ is 19.5 × 10⁻¹⁶ Ω m² along b, 22.3 along a and 22.3 along c, with a harmonic mean of 21.3."]}, "run_times": {"this_property": ["r²SCAN single point with band energies, 18 runs (16 atoms, 7×7×7 k-mesh, spin-polarised): from 56 s (bands at 93 k-points) to 2.9 min (bands at 320 k-points) on 16 vCPUs (Intel Xeon), summing to 32 min.", "BoltzTraP2, band interpolation and Boltzmann transport, 4 runs (16 atoms, 20 bands): from 8 s (93 irreducible k-points) to 15 s (1,550 irreducible k-points) on 4 vCPUs (AMD EPYC), summing to 41 s.", "BoltzTraP2, band interpolation and Boltzmann transport (16 atoms, 20 bands, 4,578 irreducible k-points): 81 s on 32 vCPUs (AMD EPYC).", "Together these used 9.2 vCPU-hours."]}}